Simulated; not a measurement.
{"formula": "AgGeSiP3", "space_group": "Cm", "property": "surface energy and work function", "of": {"face": "(0 0 1)", "terminations": ["P, with Ge at 0.22 Å beneath it as cut", "Ag, with P at 0.43 Å beneath it as cut"]}, "method": {"name": "r²SCAN on a slab", "program": "dft", "known_error": "In our r²SCAN tests, work functions were 0.2 eV too low on average and up to 0.7 (37 faces of 16 crystals), and five elements' mean surface energies within 21% of measurement; compounds' are untested."}, "notes": ["The surface stress is rough: in our test on one face of a metal, it went from 0.8 to 1.9 N/m with the mesh and the thickness.", "The cut breaks 8.4 Ag–P (2.48 Å) and 4.2 Ge–P (2.36 Å) bonds per nm², for the two new faces together.", "The slab's two sides differ, so its energy and stress are their means, and any pair of numbers is in the order of the terminations.", "The slab is bare and stoichiometric. A learned potential (PET-OMat) chose its cut and starting positions, from which r²SCAN relaxed it, with its middle held. A reconstruction may have been missed, and no other thickness was tried."], "caution": "The crystal's structure or ground state is in some doubt; see the notes after the results.", "values": {"mean_surface_energy_J_per_m2": 0.67, "work_function_eV": [5.17, 5.08], "mean_tensile_surface_stress_averaged_over_directions_N_per_m": 1.7, "outer_atoms_move_out_from_slab_middle_A": [{"P": -0.03}, {"Ag": -0.52}]}, "structure": {"cell": {"a": 12.743, "b": 3.753, "c": 5.608, "beta": 115.89}, "sites": [["Ag", "2a", 0, 0, 0], ["Ge", "2a", 0.3336, 0, 0.3368], ["Si", "2a", 0.6635, 0, 0.665], ["P", "2a", 0.1735, 0, 0.9139], ["P", "2a", 0.5033, 0, 0.2928], ["P", "2a", 0.8218, 0, 0.5803]], "relaxed_in": "r²SCAN", "starting_structure": "a calculated one from the Open Quantum Materials Database", "slab": {"atoms": 36, "thickness_A": 15.1, "surface_cell": {"a": 6.64, "b": 7.51, "gamma": 106.4}}}, "ground_state": {"method": "r²SCAN", "program": "dft", "energy_above_hull_meV_per_atom": 22, "magnetic_order": "none"}, "notes_on_the_results": {"notes": ["Relaxing forms new P–P bonds of 2.28 Å, and doubles the face's cell.", "The remaining notes are on the crystal's structure and ground state.", "The ground state's bands, in r²SCAN, touch or overlap only slightly, and that functional can close a real gap."]}, "run_times": {"this_property": ["The learned potential PET-OMat, first guess at the structure, which DFT may not use (6 atoms): 16 s on 4 vCPUs (AMD EPYC).", "The learned potential PET-OMat, screening and relaxations of candidate slabs, 3 runs (at most 112 atoms): from 44 s (1 face) to 3.8 min (14 faces) on 16 vCPUs (AMD EPYC), summing to 5.5 min.", "r²SCAN relaxation in a fixed cell, 4 runs (cell with vacuum): from 36 s (18 atoms, 70 k-points, 6 steps) to 3.6 min (36 atoms, 30 k-points, 10 steps) on 16 vCPUs, summing to 5.6 min.", "r²SCAN single point, 2 runs: 1.9 min (6 atoms, 1,701 k-points) and 3.5 min (30 atoms, 81 k-points, cell with vacuum) on 4 vCPUs (Intel Xeon 6975P-C).", "r²SCAN single point, 5 runs: from 32 s (18 atoms, 150 k-points, cell with vacuum) to 2.0 min (36 atoms, 72 k-points, cell with vacuum) on 16 vCPUs, summing to 4.7 min.", "Together these used 4.6 vCPU-hours.", "These runs were for 4 cuts of its faces together."]}}